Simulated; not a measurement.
{"material": "amorphous Ti₃₀Cu₂₀Ni₂₀Nb₁₅Zr₁₅", "nominal_atomic_percent": {"Cu": 20.0, "Nb": 15.0, "Ni": 20.0, "Ti": 30.0, "Zr": 15.0}, "how_its_cells_were_made": "The learned potential PET-MAD-S 1.6 cooled 6 melts of about 100 atoms (starting temperature 1800 to 2300 K) at 14 to 18 K/ps, with its pressure corrected to DFT's, to 45% of their starting temperature, and then to 300 K in a few ps. VASP, in r²SCAN at one k-point, without spin, then relaxed each glass's atoms and volume at 0 K. So fast a quench leaves more disorder than a real glass has, and the composition may really crystallise or unmix.", "cells": 6, "density": {"method": "The volume that VASP's r²SCAN gave after the learned potential's quench.", "known_error": "Against 31 measured amorphous metals it was 3% high on average, and its root-mean-square error in a change was 9%.", "g_per_cm3": 7.02}, "resistivity": {"method": "Calculated by the Kubo–Greenwood formula, in r²SCAN without spin, by our plane-wave PAW DFT code, at 500 eV on a shifted 3×3×3 mesh. The formula's delta function is broadened to a half-width of 0.1 eV at 1/e of its height. The cells' conductivities are averaged over the axes and then over the cells. The structure is VASP's relaxed one, with no thermal motion, so the temperature enters only by the Fermi function. Spin–orbit coupling, localisation beyond the cell, and a real sample's impurities, voids and surfaces are left out.", "known_error": "It narrowly missed our bar on 93 measured amorphous metals with under 40% of Mn, Fe and Co. It was about 10% low on average, and the root-mean-square error of the logarithm was 26% (32% among films), against 53% for one constant. By a split made afterwards, the 71 that are based on transition metals give 21% against 28%, with 83% of clearly different pairs in the right order, where our bar is 85%. All ten that measure over 300 µΩ cm came out at 0.4 to 0.7 of that. Only one of the 93 held nitrogen, and none was a boride or phosphide of an early transition metal.", "numerical_tests": "In tests on other cells, a 4×4×4 mesh moved seven resistivities by −2 to +7%. In PBEsol, 200 atoms moved three glasses' by about 1%, and raised a better conductor's by 19%. Our own sum on VASP's matrix elements agreed within 3% in three cells, in r²SCAN and PBEsol.", "cautions": ["Some of these results are doubtful; see the notes after them."], "at_300_k_microohm_cm": 169.0, "its_standard_error_over_the_cells": 4.0, "by_cell_microohm_cm": {"1": 172.0, "2": 176.0, "3": 176.0, "4": 174.0, "5": 158.0, "6": 157.0}, "at_other_broadenings_microohm_cm": {"0.05 eV": 171.0, "0.2 eV": 165.0, "0.4 eV": 156.0}, "notes_on_the_results": {"cautions": ["In cells 4 and 5, the program found no broadening at which the conductivity is level at 300 K.", "Among the checked alloys that were calculated at 100 to 200 µΩ cm, one constant did as well as this method (22%), so a small difference from another such alloy may not be real."]}}, "thermal_conductivity": {"method": "The electrons' part is from the same Kubo–Greenwood sums, in r²SCAN without spin, by our plane-wave PAW DFT code. The vibrations' part is by the harmonic theory of Allen and Feldman, in r²SCAN without spin, by our plane-wave PAW DFT code. That relaxed the atoms of cells 1 and 2 again, and found the force constants by perturbation theory, at 500 eV and Γ with the levels smeared by 0.2 eV. They were interpolated to 4×4×4 wavevectors, and the theory's delta function was given a standard deviation of 0.54 to 0.55 meV. The structure is frozen at every temperature. Anharmonicity and the long free paths of sound waves are left out.", "known_error": "It failed our check on 17 totals from laboratories, with a root-mean-square error of the logarithm of 44%, against 42% for a guess from one resistivity for all. Without one paper's three Fe–Sn films, whose values are indirect, those are 27 and 39%. By a split made afterwards, the seven non-magnetic ones, all bulk glasses of Zr or Pd, give 9 and 15%, but are too few to judge by. The electrons' part has the resistivity's error. In five non-magnetic glasses the vibrations' part was 0.4 to 0.8 of what the measured total leaves after the Wiedemann–Franz law. Only room temperature was compared.", "cautions": ["Some of these results are doubtful; see the notes after them."], "total_at_300_k_w_per_m_k": 5.03, "electrons_part_at_300_k_w_per_m_k": 4.33, "their_lorenz_number_v2_per_k2": 2.43e-08, "vibrations_part_at_300_k_w_per_m_k": 0.71, "total_by_temperature_w_per_m_k": {"100 K": 2.0, "150 K": 2.81, "200 K": 3.56, "250 K": 4.3, "300 K": 5.03, "400 K": 6.5, "500 K": 7.99, "600 K": 9.51}, "notes_on_the_results": {"cautions": ["In cells 1 and 2, some interpolated modes away from Γ are imaginary, and are left out."]}}, "thermopower": {"method": "The same Kubo–Greenwood sums, in r²SCAN without spin, by our plane-wave PAW DFT code.", "known_error": "It isn't converged in the mesh or the broadening, and halving or doubling that flipped its sign in about a third of 270 alloys. In three papers' nine glasses, eight of them based on Ca or Ga, its sign was right, and its root-mean-square error was 4 µV/K, against 6 for guessing zero. It didn't follow their changes with composition.", "at_300_k_microvolt_per_k": 0.1, "its_standard_error_over_the_cells": 0.6, "at_other_broadenings_microvolt_per_k": {"0.05 eV": -1.9, "0.2 eV": 1.7}}, "density_of_states": {"method": "Our sums over the same levels, in r²SCAN without spin, by our plane-wave PAW DFT code, each broadened by exp(−x²/s²) with s = 0.15 eV, and counting both spins.", "known_error": "It wasn't checked against measurements. A measured Sommerfeld coefficient is larger than the bare one, by the electrons' coupling to vibrations and spins.", "at_the_fermi_level_per_ev_and_atom": 0.93, "bare_sommerfeld_coefficient_mj_per_k2_and_mole_of_atoms": 2.2, "by_depth_below_the_fermi_level_per_ev_and_atom": {"0.5 eV": 1.02, "1 eV": 1.03, "1.5 eV": 0.99, "2 eV": 1.36, "2.5 eV": 1.69, "3 eV": 1.76, "3.5 eV": 1.72, "4 eV": 1.75, "4.5 eV": 0.86, "5 eV": 0.3, "5.5 eV": 0.18, "6 eV": 0.14, "6.5 eV": 0.1, "7 eV": 0.07, "7.5 eV": 0.05, "8 eV": 0.0}}, "thermodynamics": {"method": "Our harmonic sums over the modes of cells 1 and 2, in r²SCAN without spin, by our plane-wave PAW DFT code, at constant volume and with no part for electrons or spins.", "known_error": "They weren't checked against measurements. They leave out anharmonicity, expansion, the glass transition and the configurational entropy.", "heat_capacity_j_per_g_k": {"100 K": 0.238, "150 K": 0.3, "200 K": 0.33, "250 K": 0.345, "300 K": 0.354, "400 K": 0.363, "500 K": 0.367, "600 K": 0.37}, "vibrational_entropy_at_300_k_j_per_k_and_mole_of_atoms": 34.1, "zero_point_energy_mev_per_atom": 30.7}, "run_times": ["r²SCAN ground state and Kubo–Greenwood sums in our DFT code, 6 runs (99 to 101 atoms): 360 to 417 s each on 16 vCPUs (AMD EPYC).", "r²SCAN relaxation, perturbation theory and Allen–Feldman sums in our DFT code, 2 runs (99 to 101 atoms): 595 to 680 s each on 16 vCPUs (AMD EPYC)."]}